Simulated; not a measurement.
{"series": "F atoms in place of O in amorphous In–Ga–Zn oxides with Ga:Zn = 2:1", "what_changes": "In's share of the cations, and the rate of cooling where the members' names differ in it", "about": "These values are gathered from the members' own records, and the series may have further members that aren't given here. A pair of members is compared in the methods that have both. The methods disagree on it if two put it in opposite orders, each by more than any stated margin, and it's otherwise too close to tell if one is within that margin. Signs are counted likewise. A percentage is null where the mean size is within the margin. Agreement between methods doesn't show that they're right.", "quantities": [{"quantity": "the mean over sites of the barrier of the lowest hop found at charge +1 (F moves to another place), in eV", "methods_and_checks": ["Plane-wave PAW DFT in our DFT code, in periodic amorphous cells of about 72 metal atoms that a learned potential quenched and r²SCAN relaxed. r²SCAN found the structures, and the hybrids are single points there. DD-PBE0 has 1/ε∞ of exact exchange, and HISS is a double range-separated hybrid. Each site is an O that was chosen at random, apart from its cell's others. \"HSE06, relaxed\" is no single point, but has each structure converged again in HSE06. At each charge DFT relaxed starting structures about the site. Where a first round of those gave a form of the wanted sort, with an even number of electrons, a learned potential proposed more. The lowest form of that sort was taken, which needn't be the lowest in the cell. Where hops were searched, it then settled, step by step, into any lower minimum that it reaches with its charge kept, either over less than 0.2 eV or, if that minimum is no hop away, by a way no higher than its lowest hop. The film wasn't annealed about it. At +1 it's the ion F⁻ at the chosen O's site, or within 2.5 Å of it. At −1, r²SCAN searched for a form that traps two further electrons on metals, of which one lies within 4.2 Å of that site or of the ion. Where there is none, or the level (+1/−1) lies over the conduction edge, it's a shallow donor as far as this search shows, and any such trap is at most metastable. Its starts had the ion at or beside its site, so that form and level are for an ion that has had no time to diffuse away. Parting into a neutral vacancy and a distant ion is often lower, and is estimated apart, where both were calculated. That adds the vacancy's formation energy to that of the added ion that is its cell's lowest in r²SCAN, with no interaction or barrier. Charge 0 wasn't searched, since all three traps of one electron that we tested gave it to the band in a larger cell. A hop moves the defect by over 1.5 Å, or changes which anions are bonded to each other. It keeps its charge all the way, and in r²SCAN has a barrier back of at least 0.15 eV. Ways on which the charge leaves for a band weren't aimed at, and don't count. A move of under 2.5 Å counts only if the ion both loses a metal and gains one. Changing places with an O was hardly searched. A hop may only cross the void that it's in, and leaving that can take several times as much, so the lowest doesn't show how mobile it is. Its hops were aimed at places between the film's atoms. Most leave its own site vacant, though an O may move in. Those by way of a second vacancy, which may be far lower, weren't searched. A hop's barrier is r²SCAN's highest saddle over the start, with no zero-point energy or correction for images. Where it has several, those within 0.1 eV of that one were tested too, and some lower ones, as where its prefactor is large. Its rate adds the waiting time over any of them that lengthens the wait by a quarter or more in some method. An untested one may still be the slowest. A rate is along that one way, and counts no time in any minimum but the start. A hop's end may fall further. A single hop may be undone, so these aren't the activation energies of diffusion. A hop is a site's lowest of its sort in r²SCAN, even where the defect would sooner ionise. A site has no value where none of that sort was converged, and may have none where its search suggests a lower one, so those that have one needn't be typical. Nor has it one in a method in which the hop is shallow, with a filled level at its start or a counted saddle over the conduction edge or within 0.3 eV of it. Of a site's hops that end with the same sort of bonds among anions, only the lowest counts, and none does where a lower way was left unjoined. Two sites that lead to one form and hop count once. The methods share their sites, so they can agree on a difference that is only the sites' scatter. At 14 sites of seven such defects in two compositions, r²SCAN's search was repeated with about twice the starts and paths. Two, of F and Cl in an O's place, found lower starts and hadn't ended. Of the others' 14 lowest barriers, eight stayed within 0.05 eV, and six fell, by 3 to 23%, so a lower hop is often missed. Converged again in cells four times as large, in r²SCAN at the lower cutoff, 13 barriers moved by 0.06 eV (root mean square; 4% of their mean), and one of them by about 20%. Another, which moves 26 atoms, didn't converge there. At the same structures, 94 r²SCAN barriers, none of them O₂'s, differed in VASP by 0.05 eV (root mean square; 4% of their mean), and the oxide ion's by 9%. Against the RPA at the same structures, 131 barriers of F, Cl, N₂ and the oxide ion differed by 8% in r²SCAN, 4% in HSE06, 5% in DD-PBE0 and 14% in HISS (root mean squares, over their mean of 1.3 eV). These defects' prefactors weren't tested, and nor was the harmonic approximation. We know of no measured barrier or rate that is surely this defect's, so these values are unchecked."], "members": [{"member": "In:Ga:Zn = 0:2:1, cooled at 10 K/ps", "note": "Over 16 of 16 sites, with a standard error of about 0.09.", "r²SCAN": 1.53, "HSE06": 1.56, "DD-PBE0": 1.59, "HISS": 1.67, "HSE06, relaxed": 1.56}, {"member": "In:Ga:Zn = 1:2:1, cooled at 10 K/ps", "note": "Over 14 of 16 sites, with a standard error of about 0.11.", "r²SCAN": 1.74, "HSE06": 1.8, "DD-PBE0": 1.83, "HISS": 1.94, "HSE06, relaxed": 1.8}, {"member": "In:Ga:Zn = 2:2:1, cooled at 10 K/ps", "note": "Over 14 of 16 sites, with a standard error of about 0.13.", "r²SCAN": 1.61, "HSE06": 1.66, "DD-PBE0": 1.69, "HISS": 1.79, "HSE06, relaxed": 1.66}, {"member": "In:Ga:Zn = 3:2:1, cooled at 10 K/ps", "note": "Over 13 of 16 sites, with a standard error of about 0.14.", "r²SCAN": 1.47, "HSE06": 1.49, "DD-PBE0": 1.5, "HISS": 1.55, "HSE06, relaxed": 1.49}], "agreement": {"margin": 0.2, "all methods": {"on_each_member's_sign": {"agree": 4, "disagree": 0}, "on_each_pair's_order": {"agree": 2, "disagree": 0, "too_close_to_tell": 4}}, "HSE06 against r²SCAN": {"on_each_member's_sign": {"agree": 4, "disagree": 0}, "on_each_pair's_order": {"agree": 2, "disagree": 0, "too_close_to_tell": 4}, "mean_difference": 0.04, "mean_absolute_difference_as_percent_of_the_mean_size": 2.5, "mean_absolute_difference_in_changes_between_members_as_percent_of_their_mean_size": null}, "DD-PBE0 against r²SCAN": {"on_each_member's_sign": {"agree": 4, "disagree": 0}, "on_each_pair's_order": {"agree": 2, "disagree": 0, "too_close_to_tell": 4}, "mean_difference": 0.065, "mean_absolute_difference_as_percent_of_the_mean_size": 4.1, "mean_absolute_difference_in_changes_between_members_as_percent_of_their_mean_size": null}, "HISS against r²SCAN": {"on_each_member's_sign": {"agree": 4, "disagree": 0}, "on_each_pair's_order": {"agree": 2, "disagree": 0, "too_close_to_tell": 4}, "mean_difference": 0.15, "mean_absolute_difference_as_percent_of_the_mean_size": 9.4, "mean_absolute_difference_in_changes_between_members_as_percent_of_their_mean_size": null}, "HSE06, relaxed against r²SCAN": {"on_each_member's_sign": {"agree": 4, "disagree": 0}, "on_each_pair's_order": {"agree": 2, "disagree": 0, "too_close_to_tell": 4}, "mean_difference": 0.04, "mean_absolute_difference_as_percent_of_the_mean_size": 2.5, "mean_absolute_difference_in_changes_between_members_as_percent_of_their_mean_size": null}}}, {"quantity": "the mean over sites of log10 of the rate per second of the lowest hop found at charge +1 (F moves to another place), at 400 °C", "methods_and_checks": ["Plane-wave PAW DFT in our DFT code, in periodic amorphous cells of about 72 metal atoms that a learned potential quenched and r²SCAN relaxed. r²SCAN found the structures, and the hybrids are single points there. DD-PBE0 has 1/ε∞ of exact exchange, and HISS is a double range-separated hybrid. Each site is an O that was chosen at random, apart from its cell's others. \"HSE06, relaxed\" is no single point, but has each structure converged again in HSE06. At each charge DFT relaxed starting structures about the site. Where a first round of those gave a form of the wanted sort, with an even number of electrons, a learned potential proposed more. The lowest form of that sort was taken, which needn't be the lowest in the cell. Where hops were searched, it then settled, step by step, into any lower minimum that it reaches with its charge kept, either over less than 0.2 eV or, if that minimum is no hop away, by a way no higher than its lowest hop. The film wasn't annealed about it. At +1 it's the ion F⁻ at the chosen O's site, or within 2.5 Å of it. At −1, r²SCAN searched for a form that traps two further electrons on metals, of which one lies within 4.2 Å of that site or of the ion. Where there is none, or the level (+1/−1) lies over the conduction edge, it's a shallow donor as far as this search shows, and any such trap is at most metastable. Its starts had the ion at or beside its site, so that form and level are for an ion that has had no time to diffuse away. Parting into a neutral vacancy and a distant ion is often lower, and is estimated apart, where both were calculated. That adds the vacancy's formation energy to that of the added ion that is its cell's lowest in r²SCAN, with no interaction or barrier. Charge 0 wasn't searched, since all three traps of one electron that we tested gave it to the band in a larger cell. A hop moves the defect by over 1.5 Å, or changes which anions are bonded to each other. It keeps its charge all the way, and in r²SCAN has a barrier back of at least 0.15 eV. Ways on which the charge leaves for a band weren't aimed at, and don't count. A move of under 2.5 Å counts only if the ion both loses a metal and gains one. Changing places with an O was hardly searched. A hop may only cross the void that it's in, and leaving that can take several times as much, so the lowest doesn't show how mobile it is. Its hops were aimed at places between the film's atoms. Most leave its own site vacant, though an O may move in. Those by way of a second vacancy, which may be far lower, weren't searched. A hop's barrier is r²SCAN's highest saddle over the start, with no zero-point energy or correction for images. Where it has several, those within 0.1 eV of that one were tested too, and some lower ones, as where its prefactor is large. Its rate adds the waiting time over any of them that lengthens the wait by a quarter or more in some method. An untested one may still be the slowest. A rate is along that one way, and counts no time in any minimum but the start. A hop's end may fall further. A single hop may be undone, so these aren't the activation energies of diffusion. A hop is a site's lowest of its sort in r²SCAN, even where the defect would sooner ionise. A site has no value where none of that sort was converged, and may have none where its search suggests a lower one, so those that have one needn't be typical. Nor has it one in a method in which the hop is shallow, with a filled level at its start or a counted saddle over the conduction edge or within 0.3 eV of it. Of a site's hops that end with the same sort of bonds among anions, only the lowest counts, and none does where a lower way was left unjoined. Rates are from harmonic transition-state theory with quantum modes and no thermal expansion, times Skodje and Truhlar's tunnelling factor for a parabolic barrier. A prefactor is one saddle's rate divided by exp(−barrier/kT), so it includes the zero-point energy, which the barrier leaves out. Every method's rate has r²SCAN's prefactor, in which any other mode within 15 cm⁻¹ of zero counts as 15. Two sites that lead to one form and hop count once. The methods share their sites, so they can agree on a difference that is only the sites' scatter. At 14 sites of seven such defects in two compositions, r²SCAN's search was repeated with about twice the starts and paths. Two, of F and Cl in an O's place, found lower starts and hadn't ended. Of the others' 14 lowest barriers, eight stayed within 0.05 eV, and six fell, by 3 to 23%, so a lower hop is often missed. Converged again in cells four times as large, in r²SCAN at the lower cutoff, 13 barriers moved by 0.06 eV (root mean square; 4% of their mean), and one of them by about 20%. Another, which moves 26 atoms, didn't converge there. At the same structures, 94 r²SCAN barriers, none of them O₂'s, differed in VASP by 0.05 eV (root mean square; 4% of their mean), and the oxide ion's by 9%. Against the RPA at the same structures, 131 barriers of F, Cl, N₂ and the oxide ion differed by 8% in r²SCAN, 4% in HSE06, 5% in DD-PBE0 and 14% in HISS (root mean squares, over their mean of 1.3 eV). These defects' prefactors weren't tested, and nor was the harmonic approximation. We know of no measured barrier or rate that is surely this defect's, so these values are unchecked."], "members": [{"member": "In:Ga:Zn = 0:2:1, cooled at 10 K/ps", "note": "Over 16 of 16 sites, with a standard error of about 0.67.", "r²SCAN": 1.5, "HSE06": 1.3, "DD-PBE0": 1.1, "HISS": 0.5, "HSE06, relaxed": 1.3}, {"member": "In:Ga:Zn = 1:2:1, cooled at 10 K/ps", "note": "Over 14 of 16 sites, with a standard error of about 0.89.", "r²SCAN": 0.3, "HSE06": -0.2, "DD-PBE0": -0.4, "HISS": -1.2, "HSE06, relaxed": -0.2}, {"member": "In:Ga:Zn = 2:2:1, cooled at 10 K/ps", "note": "Over 14 of 16 sites, with a standard error of about 0.91.", "r²SCAN": 1.1, "HSE06": 0.7, "DD-PBE0": 0.6, "HISS": -0.2, "HSE06, relaxed": 0.8}, {"member": "In:Ga:Zn = 3:2:1, cooled at 10 K/ps", "note": "Over 13 of 16 sites, with a standard error of about 0.94.", "r²SCAN": 2.0, "HSE06": 1.8, "DD-PBE0": 1.8, "HISS": 1.3, "HSE06, relaxed": 1.8}], "agreement": {"margin": 1.33, "all methods": {"on_each_member's_sign": {"agree": 0, "disagree": 0, "too_close_to_tell": 4}, "on_each_pair's_order": {"agree": 1, "disagree": 0, "too_close_to_tell": 5}}, "HSE06 against r²SCAN": {"on_each_member's_sign": {"agree": 1, "disagree": 0, "too_close_to_tell": 3}, "on_each_pair's_order": {"agree": 1, "disagree": 0, "too_close_to_tell": 5}, "mean_difference": -0.325, "mean_absolute_difference_as_percent_of_the_mean_size": null, "mean_absolute_difference_in_changes_between_members_as_percent_of_their_mean_size": null}, "DD-PBE0 against r²SCAN": {"on_each_member's_sign": {"agree": 1, "disagree": 0, "too_close_to_tell": 3}, "on_each_pair's_order": {"agree": 1, "disagree": 0, "too_close_to_tell": 5}, "mean_difference": -0.45, "mean_absolute_difference_as_percent_of_the_mean_size": null, "mean_absolute_difference_in_changes_between_members_as_percent_of_their_mean_size": null}, "HISS against r²SCAN": {"on_each_member's_sign": {"agree": 0, "disagree": 0, "too_close_to_tell": 4}, "on_each_pair's_order": {"agree": 1, "disagree": 0, "too_close_to_tell": 5}, "mean_difference": -1.12, "mean_absolute_difference_as_percent_of_the_mean_size": null, "mean_absolute_difference_in_changes_between_members_as_percent_of_their_mean_size": null}, "HSE06, relaxed against r²SCAN": {"on_each_member's_sign": {"agree": 1, "disagree": 0, "too_close_to_tell": 3}, "on_each_pair's_order": {"agree": 1, "disagree": 0, "too_close_to_tell": 5}, "mean_difference": -0.3, "mean_absolute_difference_as_percent_of_the_mean_size": null, "mean_absolute_difference_in_changes_between_members_as_percent_of_their_mean_size": null}}}, {"quantity": "the mean over sites of the level (+1/−1) from the conduction edge, in eV", "methods_and_checks": ["Plane-wave PAW DFT in our DFT code, in periodic amorphous cells of about 72 metal atoms that a learned potential quenched and r²SCAN relaxed. r²SCAN found the structures, and the hybrids are single points there. DD-PBE0 has 1/ε∞ of exact exchange, and HISS is a double range-separated hybrid. Each site is an O that was chosen at random, apart from its cell's others. \"HSE06, relaxed\" is no single point, but has each structure converged again in HSE06. At each charge DFT relaxed starting structures about the site. Where a first round of those gave a form of the wanted sort, with an even number of electrons, a learned potential proposed more. The lowest form of that sort was taken, which needn't be the lowest in the cell. Where hops were searched, it then settled, step by step, into any lower minimum that it reaches with its charge kept, either over less than 0.2 eV or, if that minimum is no hop away, by a way no higher than its lowest hop. The film wasn't annealed about it. At +1 it's the ion F⁻ at the chosen O's site, or within 2.5 Å of it. At −1, r²SCAN searched for a form that traps two further electrons on metals, of which one lies within 4.2 Å of that site or of the ion. Where there is none, or the level (+1/−1) lies over the conduction edge, it's a shallow donor as far as this search shows, and any such trap is at most metastable. Its starts had the ion at or beside its site, so that form and level are for an ion that has had no time to diffuse away. Parting into a neutral vacancy and a distant ion is often lower, and is estimated apart, where both were calculated. That adds the vacancy's formation energy to that of the added ion that is its cell's lowest in r²SCAN, with no interaction or barrier. Charge 0 wasn't searched, since all three traps of one electron that we tested gave it to the band in a larger cell. A formation energy has the Fermi level at the same method's conduction edge, counts F from ½F₂ and O from ½O₂ at rest, and has Kumagai and Oba's correction for a charge's images. A level (q/q′) is the Fermi level at which those charges' lowest forms tie. Unless they say otherwise, levels are counted from the same method's conduction edge in the perfect cell, with its atoms at rest, so a positive one is in the band. The valence edge is that cell's highest filled level, and a level under it means that the holes would rather be in the band. Two charges' forms may lie at different places, and what is calculated from both then includes the energy of that move. A site that has no such form, as one that traps nothing, has no value. Two sites that lead to one form count once. The methods share their sites, so they can agree on a difference that is only the sites' scatter. At 30 sites of ten such defects in three compositions, r²SCAN's search was repeated with up to twice the starts and other random shakes. Of their 55 forms, 51 kept their energy within 0.05 eV. The other four differed by 0.3 to 0.5 eV (20 to 35% of r²SCAN's mean gap), two each way, so a search can miss a lower form. The two that fell were among the five traps beside F or Cl, so the level (+1/−1) may well be too high, there by 0.15 eV. In cells four times as large, relaxed again in r²SCAN at the lower cutoff and with no new search, 55 formation energies moved by 0.13 eV, and 39 levels by 0.12 (root mean squares; both about 9% of that gap). Those of charged added O, of two holes and of two trapped electrons moved by up to 0.5. At the same structures, 16 r²SCAN levels differed in VASP by 0.04 eV, and 47 formation energies by 0.08 (root mean squares; 3 and 6% of that gap). From each method's conduction edge, 27 two-electron levels of added O, and of N, F or Cl in an O's place, lay on average 0.60 eV higher in r²SCAN than in the RPA with G₀W₀'s edge, and 0.42 higher in HSE06 (20 and 14% of G₀W₀'s gap). DD-PBE0's and HISS's differed from the RPA's by 2 and 4% of it (root mean squares). No energy or level of this defect in an amorphous film was compared with a measurement, so those and their trends with composition are unchecked. In crystals, the enthalpies of making ZnF₂ and GaF₃ from their metals' oxides and F₂, with O₂ given off, were compared with measured ones, at 298 K and with r²SCAN's harmonic modes. HSE06's were 2.5% off (0.05 eV for each F; a root mean square), within our bar of 0.2 eV, r²SCAN's and DD-PBE0's 3%, and HISS's 6%. In crystalline In₂O₃ and ZnO, r²SCAN's search found no form that traps further electrons. That agrees with measured films of In₂O₃ and (Mg,Zn)O, in which F is a shallow donor, though most of their F gives no carrier. HSE06's gap of amorphous InGaZnO₄ is 21% under measured ones, and DD-PBE0's and HISS's are 8 to 9% over."], "members": [{"member": "In:Ga:Zn = 0:2:1, cooled at 10 K/ps", "note": "Over 16 of 16 sites, with a standard error of about 0.07. Hops were searched at 16 sites, which lets a form settle lower.", "r²SCAN": 0.5, "HSE06": 0.27, "DD-PBE0": -0.25, "HISS": 0.0, "HSE06, relaxed": 0.25}, {"member": "In:Ga:Zn = 1:2:1, cooled at 10 K/ps", "note": "Over 16 of 16 sites, with a standard error of about 0.06. At 10 of the 16 the trap is shallow in r²SCAN, and a larger cell may not hold it. Hops were searched at 15 sites, which lets a form settle lower.", "r²SCAN": 0.74, "HSE06": 0.55, "DD-PBE0": 0.13, "HISS": 0.29, "HSE06, relaxed": 0.51}, {"member": "In:Ga:Zn = 2:2:1, cooled at 10 K/ps", "note": "Over 14 of 16 sites, with a standard error of about 0.07. It leaves out the 1 at which r²SCAN found no trap. At 11 of the 14 the trap is shallow in r²SCAN, and a larger cell may not hold it. Hops were searched at 16 sites, which lets a form settle lower.", "r²SCAN": 0.9, "HSE06": 0.69, "DD-PBE0": 0.29, "HISS": 0.41, "HSE06, relaxed": 0.64}, {"member": "In:Ga:Zn = 3:2:1, cooled at 10 K/ps", "note": "Over 16 of 16 sites, with a standard error of about 0.08. At 11 of the 16 the trap is shallow in r²SCAN, and a larger cell may not hold it. Hops were searched at 16 sites, which lets a form settle lower.", "r²SCAN": 1.03, "HSE06": 0.87, "DD-PBE0": 0.52, "HISS": 0.61}], "agreement": {"margin": 0.11, "all methods": {"on_each_member's_sign": {"agree": 3, "disagree": 1}, "on_each_pair's_order": {"agree": 6, "disagree": 0}}, "HSE06 against r²SCAN": {"on_each_member's_sign": {"agree": 4, "disagree": 0}, "on_each_pair's_order": {"agree": 6, "disagree": 0}, "mean_difference": -0.198, "mean_absolute_difference_as_percent_of_the_mean_size": 24.9, "mean_absolute_difference_in_changes_between_members_as_percent_of_their_mean_size": 13.1}, "DD-PBE0 against r²SCAN": {"on_each_member's_sign": {"agree": 3, "disagree": 1}, "on_each_pair's_order": {"agree": 6, "disagree": 0}, "mean_difference": -0.62, "mean_absolute_difference_as_percent_of_the_mean_size": 78.2, "mean_absolute_difference_in_changes_between_members_as_percent_of_their_mean_size": 41.1}, "HISS against r²SCAN": {"on_each_member's_sign": {"agree": 3, "disagree": 0, "too_close_to_tell": 1}, "on_each_pair's_order": {"agree": 6, "disagree": 0}, "mean_difference": -0.465, "mean_absolute_difference_as_percent_of_the_mean_size": 58.7, "mean_absolute_difference_in_changes_between_members_as_percent_of_their_mean_size": 16.0}, "HSE06, relaxed against r²SCAN": {"on_each_member's_sign": {"agree": 3, "disagree": 0}, "on_each_pair's_order": {"agree": 3, "disagree": 0}, "mean_difference": -0.247, "mean_absolute_difference_as_percent_of_the_mean_size": 34.6, "mean_absolute_difference_in_changes_between_members_as_percent_of_their_mean_size": 7.5}}}, {"quantity": "the mean over sites of the formation energy at charge +1, in eV", "methods_and_checks": ["Plane-wave PAW DFT in our DFT code, in periodic amorphous cells of about 72 metal atoms that a learned potential quenched and r²SCAN relaxed. r²SCAN found the structures, and the hybrids are single points there. DD-PBE0 has 1/ε∞ of exact exchange, and HISS is a double range-separated hybrid. Each site is an O that was chosen at random, apart from its cell's others. \"HSE06, relaxed\" is no single point, but has each structure converged again in HSE06. At each charge DFT relaxed starting structures about the site. Where a first round of those gave a form of the wanted sort, with an even number of electrons, a learned potential proposed more. The lowest form of that sort was taken, which needn't be the lowest in the cell. Where hops were searched, it then settled, step by step, into any lower minimum that it reaches with its charge kept, either over less than 0.2 eV or, if that minimum is no hop away, by a way no higher than its lowest hop. The film wasn't annealed about it. At +1 it's the ion F⁻ at the chosen O's site, or within 2.5 Å of it. At −1, r²SCAN searched for a form that traps two further electrons on metals, of which one lies within 4.2 Å of that site or of the ion. Where there is none, or the level (+1/−1) lies over the conduction edge, it's a shallow donor as far as this search shows, and any such trap is at most metastable. Its starts had the ion at or beside its site, so that form and level are for an ion that has had no time to diffuse away. Parting into a neutral vacancy and a distant ion is often lower, and is estimated apart, where both were calculated. That adds the vacancy's formation energy to that of the added ion that is its cell's lowest in r²SCAN, with no interaction or barrier. Charge 0 wasn't searched, since all three traps of one electron that we tested gave it to the band in a larger cell. A formation energy has the Fermi level at the same method's conduction edge, counts F from ½F₂ and O from ½O₂ at rest, and has Kumagai and Oba's correction for a charge's images. A level (q/q′) is the Fermi level at which those charges' lowest forms tie. Unless they say otherwise, levels are counted from the same method's conduction edge in the perfect cell, with its atoms at rest, so a positive one is in the band. The valence edge is that cell's highest filled level, and a level under it means that the holes would rather be in the band. Two charges' forms may lie at different places, and what is calculated from both then includes the energy of that move. A site that has no such form, as one that traps nothing, has no value. Two sites that lead to one form count once. The methods share their sites, so they can agree on a difference that is only the sites' scatter. At 30 sites of ten such defects in three compositions, r²SCAN's search was repeated with up to twice the starts and other random shakes. Of their 55 forms, 51 kept their energy within 0.05 eV. The other four differed by 0.3 to 0.5 eV (20 to 35% of r²SCAN's mean gap), two each way, so a search can miss a lower form. The two that fell were among the five traps beside F or Cl, so the level (+1/−1) may well be too high, there by 0.15 eV. In cells four times as large, relaxed again in r²SCAN at the lower cutoff and with no new search, 55 formation energies moved by 0.13 eV, and 39 levels by 0.12 (root mean squares; both about 9% of that gap). Those of charged added O, of two holes and of two trapped electrons moved by up to 0.5. At the same structures, 16 r²SCAN levels differed in VASP by 0.04 eV, and 47 formation energies by 0.08 (root mean squares; 3 and 6% of that gap). From each method's conduction edge, 27 two-electron levels of added O, and of N, F or Cl in an O's place, lay on average 0.60 eV higher in r²SCAN than in the RPA with G₀W₀'s edge, and 0.42 higher in HSE06 (20 and 14% of G₀W₀'s gap). DD-PBE0's and HISS's differed from the RPA's by 2 and 4% of it (root mean squares). No energy or level of this defect in an amorphous film was compared with a measurement, so those and their trends with composition are unchecked. In crystals, the enthalpies of making ZnF₂ and GaF₃ from their metals' oxides and F₂, with O₂ given off, were compared with measured ones, at 298 K and with r²SCAN's harmonic modes. HSE06's were 2.5% off (0.05 eV for each F; a root mean square), within our bar of 0.2 eV, r²SCAN's and DD-PBE0's 3%, and HISS's 6%. In crystalline In₂O₃ and ZnO, r²SCAN's search found no form that traps further electrons. That agrees with measured films of In₂O₃ and (Mg,Zn)O, in which F is a shallow donor, though most of their F gives no carrier. HSE06's gap of amorphous InGaZnO₄ is 21% under measured ones, and DD-PBE0's and HISS's are 8 to 9% over."], "members": [{"member": "In:Ga:Zn = 0:2:1, cooled at 10 K/ps", "note": "Over 16 of 16 sites, with a standard error of about 0.11. Hops were searched at 16 sites, which lets a form settle lower.", "r²SCAN": -0.37, "HSE06": -0.08, "DD-PBE0": 0.45, "HISS": 0.3, "HSE06, relaxed": -0.06}, {"member": "In:Ga:Zn = 1:2:1, cooled at 10 K/ps", "note": "Over 16 of 16 sites, with a standard error of about 0.07. Hops were searched at 15 sites, which lets a form settle lower.", "r²SCAN": -1.01, "HSE06": -0.8, "DD-PBE0": -0.38, "HISS": -0.48, "HSE06, relaxed": -0.76}, {"member": "In:Ga:Zn = 2:2:1, cooled at 10 K/ps", "note": "Over 16 of 16 sites, with a standard error of about 0.07. At 1 of the 16 sites r²SCAN found no trap for further electrons at the defect. Hops were searched at 16 sites, which lets a form settle lower.", "r²SCAN": -1.19, "HSE06": -0.95, "DD-PBE0": -0.55, "HISS": -0.59, "HSE06, relaxed": -0.92}, {"member": "In:Ga:Zn = 3:2:1, cooled at 10 K/ps", "note": "Over 15 of 16 sites, with a standard error of about 0.07. Hops were searched at 16 sites, which lets a form settle lower.", "r²SCAN": -1.17, "HSE06": -1.0, "DD-PBE0": -0.65, "HISS": -0.68, "HSE06, relaxed": -0.95}], "agreement": {"margin": 0.15, "all methods": {"on_each_member's_sign": {"agree": 3, "disagree": 1}, "on_each_pair's_order": {"agree": 4, "disagree": 0, "too_close_to_tell": 2}}, "HSE06 against r²SCAN": {"on_each_member's_sign": {"agree": 3, "disagree": 0, "too_close_to_tell": 1}, "on_each_pair's_order": {"agree": 4, "disagree": 0, "too_close_to_tell": 2}, "mean_difference": 0.227, "mean_absolute_difference_as_percent_of_the_mean_size": 24.3, "mean_absolute_difference_in_changes_between_members_as_percent_of_their_mean_size": 14.9}, "DD-PBE0 against r²SCAN": {"on_each_member's_sign": {"agree": 3, "disagree": 1}, "on_each_pair's_order": {"agree": 5, "disagree": 0, "too_close_to_tell": 1}, "mean_difference": 0.652, "mean_absolute_difference_as_percent_of_the_mean_size": 69.8, "mean_absolute_difference_in_changes_between_members_as_percent_of_their_mean_size": 34.7}, "HISS against r²SCAN": {"on_each_member's_sign": {"agree": 3, "disagree": 1}, "on_each_pair's_order": {"agree": 4, "disagree": 0, "too_close_to_tell": 2}, "mean_difference": 0.573, "mean_absolute_difference_as_percent_of_the_mean_size": 61.2, "mean_absolute_difference_in_changes_between_members_as_percent_of_their_mean_size": 23.3}, "HSE06, relaxed against r²SCAN": {"on_each_member's_sign": {"agree": 3, "disagree": 0, "too_close_to_tell": 1}, "on_each_pair's_order": {"agree": 5, "disagree": 0, "too_close_to_tell": 1}, "mean_difference": 0.262, "mean_absolute_difference_as_percent_of_the_mean_size": 28.1, "mean_absolute_difference_in_changes_between_members_as_percent_of_their_mean_size": 11.1}}}, {"quantity": "the mean over sites of the formation energy at charge −1, in eV", "methods_and_checks": ["Plane-wave PAW DFT in our DFT code, in periodic amorphous cells of about 72 metal atoms that a learned potential quenched and r²SCAN relaxed. r²SCAN found the structures, and the hybrids are single points there. DD-PBE0 has 1/ε∞ of exact exchange, and HISS is a double range-separated hybrid. Each site is an O that was chosen at random, apart from its cell's others. \"HSE06, relaxed\" is no single point, but has each structure converged again in HSE06. At each charge DFT relaxed starting structures about the site. Where a first round of those gave a form of the wanted sort, with an even number of electrons, a learned potential proposed more. The lowest form of that sort was taken, which needn't be the lowest in the cell. Where hops were searched, it then settled, step by step, into any lower minimum that it reaches with its charge kept, either over less than 0.2 eV or, if that minimum is no hop away, by a way no higher than its lowest hop. The film wasn't annealed about it. At +1 it's the ion F⁻ at the chosen O's site, or within 2.5 Å of it. At −1, r²SCAN searched for a form that traps two further electrons on metals, of which one lies within 4.2 Å of that site or of the ion. Where there is none, or the level (+1/−1) lies over the conduction edge, it's a shallow donor as far as this search shows, and any such trap is at most metastable. Its starts had the ion at or beside its site, so that form and level are for an ion that has had no time to diffuse away. Parting into a neutral vacancy and a distant ion is often lower, and is estimated apart, where both were calculated. That adds the vacancy's formation energy to that of the added ion that is its cell's lowest in r²SCAN, with no interaction or barrier. Charge 0 wasn't searched, since all three traps of one electron that we tested gave it to the band in a larger cell. A formation energy has the Fermi level at the same method's conduction edge, counts F from ½F₂ and O from ½O₂ at rest, and has Kumagai and Oba's correction for a charge's images. A level (q/q′) is the Fermi level at which those charges' lowest forms tie. Unless they say otherwise, levels are counted from the same method's conduction edge in the perfect cell, with its atoms at rest, so a positive one is in the band. The valence edge is that cell's highest filled level, and a level under it means that the holes would rather be in the band. Two charges' forms may lie at different places, and what is calculated from both then includes the energy of that move. A site that has no such form, as one that traps nothing, has no value. Two sites that lead to one form count once. The methods share their sites, so they can agree on a difference that is only the sites' scatter. At 30 sites of ten such defects in three compositions, r²SCAN's search was repeated with up to twice the starts and other random shakes. Of their 55 forms, 51 kept their energy within 0.05 eV. The other four differed by 0.3 to 0.5 eV (20 to 35% of r²SCAN's mean gap), two each way, so a search can miss a lower form. The two that fell were among the five traps beside F or Cl, so the level (+1/−1) may well be too high, there by 0.15 eV. In cells four times as large, relaxed again in r²SCAN at the lower cutoff and with no new search, 55 formation energies moved by 0.13 eV, and 39 levels by 0.12 (root mean squares; both about 9% of that gap). Those of charged added O, of two holes and of two trapped electrons moved by up to 0.5. At the same structures, 16 r²SCAN levels differed in VASP by 0.04 eV, and 47 formation energies by 0.08 (root mean squares; 3 and 6% of that gap). From each method's conduction edge, 27 two-electron levels of added O, and of N, F or Cl in an O's place, lay on average 0.60 eV higher in r²SCAN than in the RPA with G₀W₀'s edge, and 0.42 higher in HSE06 (20 and 14% of G₀W₀'s gap). DD-PBE0's and HISS's differed from the RPA's by 2 and 4% of it (root mean squares). No energy or level of this defect in an amorphous film was compared with a measurement, so those and their trends with composition are unchecked. In crystals, the enthalpies of making ZnF₂ and GaF₃ from their metals' oxides and F₂, with O₂ given off, were compared with measured ones, at 298 K and with r²SCAN's harmonic modes. HSE06's were 2.5% off (0.05 eV for each F; a root mean square), within our bar of 0.2 eV, r²SCAN's and DD-PBE0's 3%, and HISS's 6%. In crystalline In₂O₃ and ZnO, r²SCAN's search found no form that traps further electrons. That agrees with measured films of In₂O₃ and (Mg,Zn)O, in which F is a shallow donor, though most of their F gives no carrier. HSE06's gap of amorphous InGaZnO₄ is 21% under measured ones, and DD-PBE0's and HISS's are 8 to 9% over."], "members": [{"member": "In:Ga:Zn = 0:2:1, cooled at 10 K/ps", "note": "Over 16 of 16 sites, with a standard error of about 0.14. Hops were searched at 16 sites, which lets a form settle lower.", "r²SCAN": 0.63, "HSE06": 0.46, "DD-PBE0": -0.04, "HISS": 0.29, "HSE06, relaxed": 0.44}, {"member": "In:Ga:Zn = 1:2:1, cooled at 10 K/ps", "note": "Over 16 of 16 sites, with a standard error of about 0.09. At 10 of the 16 the trap is shallow in r²SCAN, and a larger cell may not hold it. Hops were searched at 15 sites, which lets a form settle lower.", "r²SCAN": 0.46, "HSE06": 0.3, "DD-PBE0": -0.12, "HISS": 0.11, "HSE06, relaxed": 0.26}, {"member": "In:Ga:Zn = 2:2:1, cooled at 10 K/ps", "note": "Over 14 of 16 sites, with a standard error of about 0.12. At 1 of the 16 sites r²SCAN found no trap for further electrons at the defect. At 11 of the 14 the trap is shallow in r²SCAN, and a larger cell may not hold it. Hops were searched at 16 sites, which lets a form settle lower.", "r²SCAN": 0.6, "HSE06": 0.43, "DD-PBE0": 0.04, "HISS": 0.24, "HSE06, relaxed": 0.37}, {"member": "In:Ga:Zn = 3:2:1, cooled at 10 K/ps", "note": "Over 13 of 16 sites, with a standard error of about 0.16. At 8 of the 13 the trap is shallow in r²SCAN, and a larger cell may not hold it. Hops were searched at 16 sites, which lets a form settle lower.", "r²SCAN": 0.76, "HSE06": 0.6, "DD-PBE0": 0.25, "HISS": 0.38, "HSE06, relaxed": 0.56}], "agreement": {"margin": 0.23, "all methods": {"on_each_member's_sign": {"agree": 1, "disagree": 0, "too_close_to_tell": 3}, "on_each_pair's_order": {"agree": 1, "disagree": 0, "too_close_to_tell": 5}}, "HSE06 against r²SCAN": {"on_each_member's_sign": {"agree": 4, "disagree": 0}, "on_each_pair's_order": {"agree": 1, "disagree": 0, "too_close_to_tell": 5}, "mean_difference": -0.165, "mean_absolute_difference_as_percent_of_the_mean_size": 26.9, "mean_absolute_difference_in_changes_between_members_as_percent_of_their_mean_size": null}, "DD-PBE0 against r²SCAN": {"on_each_member's_sign": {"agree": 1, "disagree": 0, "too_close_to_tell": 3}, "on_each_pair's_order": {"agree": 1, "disagree": 0, "too_close_to_tell": 5}, "mean_difference": -0.58, "mean_absolute_difference_as_percent_of_the_mean_size": 94.7, "mean_absolute_difference_in_changes_between_members_as_percent_of_their_mean_size": null}, "HISS against r²SCAN": {"on_each_member's_sign": {"agree": 3, "disagree": 0, "too_close_to_tell": 1}, "on_each_pair's_order": {"agree": 1, "disagree": 0, "too_close_to_tell": 5}, "mean_difference": -0.358, "mean_absolute_difference_as_percent_of_the_mean_size": 58.4, "mean_absolute_difference_in_changes_between_members_as_percent_of_their_mean_size": null}, "HSE06, relaxed against r²SCAN": {"on_each_member's_sign": {"agree": 4, "disagree": 0}, "on_each_pair's_order": {"agree": 1, "disagree": 0, "too_close_to_tell": 5}, "mean_difference": -0.205, "mean_absolute_difference_as_percent_of_the_mean_size": 33.5, "mean_absolute_difference_in_changes_between_members_as_percent_of_their_mean_size": null}}}, {"quantity": "the mean over sites of the Fermi level at which the ion at charge +1 would take two electrons and part into a neutral vacancy and a distant ion, from the conduction edge, in eV", "methods_and_checks": ["Plane-wave PAW DFT in our DFT code, in periodic amorphous cells of about 72 metal atoms that a learned potential quenched and r²SCAN relaxed. r²SCAN found the structures, and the hybrids are single points there. DD-PBE0 has 1/ε∞ of exact exchange, and HISS is a double range-separated hybrid. Each site is an O that was chosen at random, apart from its cell's others. \"HSE06, relaxed\" is no single point, but has each structure converged again in HSE06. At each charge DFT relaxed starting structures about the site. Where a first round of those gave a form of the wanted sort, with an even number of electrons, a learned potential proposed more. The lowest form of that sort was taken, which needn't be the lowest in the cell. Where hops were searched, it then settled, step by step, into any lower minimum that it reaches with its charge kept, either over less than 0.2 eV or, if that minimum is no hop away, by a way no higher than its lowest hop. The film wasn't annealed about it. At +1 it's the ion F⁻ at the chosen O's site, or within 2.5 Å of it. At −1, r²SCAN searched for a form that traps two further electrons on metals, of which one lies within 4.2 Å of that site or of the ion. Where there is none, or the level (+1/−1) lies over the conduction edge, it's a shallow donor as far as this search shows, and any such trap is at most metastable. Its starts had the ion at or beside its site, so that form and level are for an ion that has had no time to diffuse away. Parting into a neutral vacancy and a distant ion is often lower, and is estimated apart, where both were calculated. That adds the vacancy's formation energy to that of the added ion that is its cell's lowest in r²SCAN, with no interaction or barrier. Charge 0 wasn't searched, since all three traps of one electron that we tested gave it to the band in a larger cell. A formation energy has the Fermi level at the same method's conduction edge, counts F from ½F₂ and O from ½O₂ at rest, and has Kumagai and Oba's correction for a charge's images. A level (q/q′) is the Fermi level at which those charges' lowest forms tie. Unless they say otherwise, levels are counted from the same method's conduction edge in the perfect cell, with its atoms at rest, so a positive one is in the band. The valence edge is that cell's highest filled level, and a level under it means that the holes would rather be in the band. Two charges' forms may lie at different places, and what is calculated from both then includes the energy of that move. A site that has no such form, as one that traps nothing, has no value. Two sites that lead to one form count once. The methods share their sites, so they can agree on a difference that is only the sites' scatter. At 30 sites of ten such defects in three compositions, r²SCAN's search was repeated with up to twice the starts and other random shakes. Of their 55 forms, 51 kept their energy within 0.05 eV. The other four differed by 0.3 to 0.5 eV (20 to 35% of r²SCAN's mean gap), two each way, so a search can miss a lower form. The two that fell were among the five traps beside F or Cl, so the level (+1/−1) may well be too high, there by 0.15 eV. In cells four times as large, relaxed again in r²SCAN at the lower cutoff and with no new search, 55 formation energies moved by 0.13 eV, and 39 levels by 0.12 (root mean squares; both about 9% of that gap). Those of charged added O, of two holes and of two trapped electrons moved by up to 0.5. At the same structures, 16 r²SCAN levels differed in VASP by 0.04 eV, and 47 formation energies by 0.08 (root mean squares; 3 and 6% of that gap). From each method's conduction edge, 27 two-electron levels of added O, and of N, F or Cl in an O's place, lay on average 0.60 eV higher in r²SCAN than in the RPA with G₀W₀'s edge, and 0.42 higher in HSE06 (20 and 14% of G₀W₀'s gap). DD-PBE0's and HISS's differed from the RPA's by 2 and 4% of it (root mean squares). No energy or level of this defect in an amorphous film was compared with a measurement, so those and their trends with composition are unchecked. In crystals, the enthalpies of making ZnF₂ and GaF₃ from their metals' oxides and F₂, with O₂ given off, were compared with measured ones, at 298 K and with r²SCAN's harmonic modes. HSE06's were 2.5% off (0.05 eV for each F; a root mean square), within our bar of 0.2 eV, r²SCAN's and DD-PBE0's 3%, and HISS's 6%. In crystalline In₂O₃ and ZnO, r²SCAN's search found no form that traps further electrons. That agrees with measured films of In₂O₃ and (Mg,Zn)O, in which F is a shallow donor, though most of their F gives no carrier. HSE06's gap of amorphous InGaZnO₄ is 21% under measured ones, and DD-PBE0's and HISS's are 8 to 9% over."], "members": [{"member": "In:Ga:Zn = 0:2:1, cooled at 10 K/ps", "note": "Over 14 of 16 sites, with a standard error of about 0.05. Hops were searched at 16 sites, which lets a form settle lower.", "r²SCAN": 0.38, "HSE06": 0.13, "DD-PBE0": -0.39, "HISS": -0.16, "HSE06, relaxed": 0.11}, {"member": "In:Ga:Zn = 1:2:1, cooled at 10 K/ps", "note": "Over 12 of 16 sites, with a standard error of about 0.07. Those that have it needn't be typical. Hops were searched at 15 sites, which lets a form settle lower.", "r²SCAN": 0.7, "HSE06": 0.51, "DD-PBE0": 0.08, "HISS": 0.22, "HSE06, relaxed": 0.47}, {"member": "In:Ga:Zn = 3:2:1, cooled at 10 K/ps", "note": "Over 15 of 16 sites, with a standard error of about 0.04. At 2 of the 15 the vacancy is shallow in r²SCAN. Hops were searched at 16 sites, which lets a form settle lower.", "r²SCAN": 0.87, "HSE06": 0.7, "DD-PBE0": 0.35, "HISS": 0.44, "HSE06, relaxed": 0.66}], "agreement": {"margin": 0.1, "all methods": {"on_each_member's_sign": {"agree": 1, "disagree": 1, "too_close_to_tell": 1}, "on_each_pair's_order": {"agree": 3, "disagree": 0}}, "HSE06 against r²SCAN": {"on_each_member's_sign": {"agree": 3, "disagree": 0}, "on_each_pair's_order": {"agree": 3, "disagree": 0}, "mean_difference": -0.203, "mean_absolute_difference_as_percent_of_the_mean_size": 31.3, "mean_absolute_difference_in_changes_between_members_as_percent_of_their_mean_size": 16.3}, "DD-PBE0 against r²SCAN": {"on_each_member's_sign": {"agree": 1, "disagree": 1, "too_close_to_tell": 1}, "on_each_pair's_order": {"agree": 3, "disagree": 0}, "mean_difference": -0.637, "mean_absolute_difference_as_percent_of_the_mean_size": 97.9, "mean_absolute_difference_in_changes_between_members_as_percent_of_their_mean_size": 51.0}, "HISS against r²SCAN": {"on_each_member's_sign": {"agree": 2, "disagree": 1}, "on_each_pair's_order": {"agree": 3, "disagree": 0}, "mean_difference": -0.483, "mean_absolute_difference_as_percent_of_the_mean_size": 74.4, "mean_absolute_difference_in_changes_between_members_as_percent_of_their_mean_size": 22.4}, "HSE06, relaxed against r²SCAN": {"on_each_member's_sign": {"agree": 3, "disagree": 0}, "on_each_pair's_order": {"agree": 3, "disagree": 0}, "mean_difference": -0.237, "mean_absolute_difference_as_percent_of_the_mean_size": 36.4, "mean_absolute_difference_in_changes_between_members_as_percent_of_their_mean_size": 12.2}}}, {"quantity": "the mean over sites of the energy of filling the same site's vacancy from ½F₂, from charge 0 to +1, with electrons at the conduction edge, in eV", "methods_and_checks": ["Plane-wave PAW DFT in our DFT code, in periodic amorphous cells of about 72 metal atoms that a learned potential quenched and r²SCAN relaxed. r²SCAN found the structures, and the hybrids are single points there. DD-PBE0 has 1/ε∞ of exact exchange, and HISS is a double range-separated hybrid. Each site is an O that was chosen at random, apart from its cell's others. \"HSE06, relaxed\" is no single point, but has each structure converged again in HSE06. At each charge DFT relaxed starting structures about the site. Where a first round of those gave a form of the wanted sort, with an even number of electrons, a learned potential proposed more. The lowest form of that sort was taken, which needn't be the lowest in the cell. Where hops were searched, it then settled, step by step, into any lower minimum that it reaches with its charge kept, either over less than 0.2 eV or, if that minimum is no hop away, by a way no higher than its lowest hop. The film wasn't annealed about it. At +1 it's the ion F⁻ at the chosen O's site, or within 2.5 Å of it. At −1, r²SCAN searched for a form that traps two further electrons on metals, of which one lies within 4.2 Å of that site or of the ion. Where there is none, or the level (+1/−1) lies over the conduction edge, it's a shallow donor as far as this search shows, and any such trap is at most metastable. Its starts had the ion at or beside its site, so that form and level are for an ion that has had no time to diffuse away. Parting into a neutral vacancy and a distant ion is often lower, and is estimated apart, where both were calculated. That adds the vacancy's formation energy to that of the added ion that is its cell's lowest in r²SCAN, with no interaction or barrier. Charge 0 wasn't searched, since all three traps of one electron that we tested gave it to the band in a larger cell. A formation energy has the Fermi level at the same method's conduction edge, counts F from ½F₂ and O from ½O₂ at rest, and has Kumagai and Oba's correction for a charge's images. A level (q/q′) is the Fermi level at which those charges' lowest forms tie. Unless they say otherwise, levels are counted from the same method's conduction edge in the perfect cell, with its atoms at rest, so a positive one is in the band. The valence edge is that cell's highest filled level, and a level under it means that the holes would rather be in the band. Two charges' forms may lie at different places, and what is calculated from both then includes the energy of that move. A site that has no such form, as one that traps nothing, has no value. Two sites that lead to one form count once. The methods share their sites, so they can agree on a difference that is only the sites' scatter. At 30 sites of ten such defects in three compositions, r²SCAN's search was repeated with up to twice the starts and other random shakes. Of their 55 forms, 51 kept their energy within 0.05 eV. The other four differed by 0.3 to 0.5 eV (20 to 35% of r²SCAN's mean gap), two each way, so a search can miss a lower form. The two that fell were among the five traps beside F or Cl, so the level (+1/−1) may well be too high, there by 0.15 eV. In cells four times as large, relaxed again in r²SCAN at the lower cutoff and with no new search, 55 formation energies moved by 0.13 eV, and 39 levels by 0.12 (root mean squares; both about 9% of that gap). Those of charged added O, of two holes and of two trapped electrons moved by up to 0.5. At the same structures, 16 r²SCAN levels differed in VASP by 0.04 eV, and 47 formation energies by 0.08 (root mean squares; 3 and 6% of that gap). From each method's conduction edge, 27 two-electron levels of added O, and of N, F or Cl in an O's place, lay on average 0.60 eV higher in r²SCAN than in the RPA with G₀W₀'s edge, and 0.42 higher in HSE06 (20 and 14% of G₀W₀'s gap). DD-PBE0's and HISS's differed from the RPA's by 2 and 4% of it (root mean squares). No energy or level of this defect in an amorphous film was compared with a measurement, so those and their trends with composition are unchecked. In crystals, the enthalpies of making ZnF₂ and GaF₃ from their metals' oxides and F₂, with O₂ given off, were compared with measured ones, at 298 K and with r²SCAN's harmonic modes. HSE06's were 2.5% off (0.05 eV for each F; a root mean square), within our bar of 0.2 eV, r²SCAN's and DD-PBE0's 3%, and HISS's 6%. In crystalline In₂O₃ and ZnO, r²SCAN's search found no form that traps further electrons. That agrees with measured films of In₂O₃ and (Mg,Zn)O, in which F is a shallow donor, though most of their F gives no carrier. HSE06's gap of amorphous InGaZnO₄ is 21% under measured ones, and DD-PBE0's and HISS's are 8 to 9% over."], "members": [{"member": "In:Ga:Zn = 0:2:1, cooled at 10 K/ps", "note": "Over 14 of 16 sites, with a standard error of about 0.11. Hops were searched at 16 sites, which lets a form settle lower.", "r²SCAN": -4.37, "HSE06": -3.92, "DD-PBE0": -3.52, "HISS": -3.96, "HSE06, relaxed": -3.9}, {"member": "In:Ga:Zn = 1:2:1, cooled at 10 K/ps", "note": "Over 12 of 16 sites, with a standard error of about 0.13. Those that have it needn't be typical. Hops were searched at 15 sites, which lets a form settle lower.", "r²SCAN": -4.75, "HSE06": -4.35, "DD-PBE0": -4.0, "HISS": -4.42, "HSE06, relaxed": -4.32}, {"member": "In:Ga:Zn = 3:2:1, cooled at 10 K/ps", "note": "Over 15 of 16 sites, with a standard error of about 0.09. Hops were searched at 16 sites, which lets a form settle lower.", "r²SCAN": -4.94, "HSE06": -4.57, "DD-PBE0": -4.27, "HISS": -4.72, "HSE06, relaxed": -4.52}], "agreement": {"margin": 0.18, "all methods": {"on_each_member's_sign": {"agree": 3, "disagree": 0}, "on_each_pair's_order": {"agree": 3, "disagree": 0}}, "HSE06 against r²SCAN": {"on_each_member's_sign": {"agree": 3, "disagree": 0}, "on_each_pair's_order": {"agree": 3, "disagree": 0}, "mean_difference": 0.407, "mean_absolute_difference_as_percent_of_the_mean_size": 8.7, "mean_absolute_difference_in_changes_between_members_as_percent_of_their_mean_size": 14.0}, "DD-PBE0 against r²SCAN": {"on_each_member's_sign": {"agree": 3, "disagree": 0}, "on_each_pair's_order": {"agree": 3, "disagree": 0}, "mean_difference": 0.757, "mean_absolute_difference_as_percent_of_the_mean_size": 16.1, "mean_absolute_difference_in_changes_between_members_as_percent_of_their_mean_size": 31.6}, "HISS against r²SCAN": {"on_each_member's_sign": {"agree": 3, "disagree": 0}, "on_each_pair's_order": {"agree": 3, "disagree": 0}, "mean_difference": 0.32, "mean_absolute_difference_as_percent_of_the_mean_size": 6.8, "mean_absolute_difference_in_changes_between_members_as_percent_of_their_mean_size": 33.3}, "HSE06, relaxed against r²SCAN": {"on_each_member's_sign": {"agree": 3, "disagree": 0}, "on_each_pair's_order": {"agree": 3, "disagree": 0}, "mean_difference": 0.44, "mean_absolute_difference_as_percent_of_the_mean_size": 9.4, "mean_absolute_difference_in_changes_between_members_as_percent_of_their_mean_size": 8.8}}}, {"quantity": "the mean over sites of the energy of filling the same site's vacancy from ½F₂, from charge +2 to +1, with electrons at the conduction edge, in eV", "methods_and_checks": ["Plane-wave PAW DFT in our DFT code, in periodic amorphous cells of about 72 metal atoms that a learned potential quenched and r²SCAN relaxed. r²SCAN found the structures, and the hybrids are single points there. DD-PBE0 has 1/ε∞ of exact exchange, and HISS is a double range-separated hybrid. Each site is an O that was chosen at random, apart from its cell's others. \"HSE06, relaxed\" is no single point, but has each structure converged again in HSE06. At each charge DFT relaxed starting structures about the site. Where a first round of those gave a form of the wanted sort, with an even number of electrons, a learned potential proposed more. The lowest form of that sort was taken, which needn't be the lowest in the cell. Where hops were searched, it then settled, step by step, into any lower minimum that it reaches with its charge kept, either over less than 0.2 eV or, if that minimum is no hop away, by a way no higher than its lowest hop. The film wasn't annealed about it. At +1 it's the ion F⁻ at the chosen O's site, or within 2.5 Å of it. At −1, r²SCAN searched for a form that traps two further electrons on metals, of which one lies within 4.2 Å of that site or of the ion. Where there is none, or the level (+1/−1) lies over the conduction edge, it's a shallow donor as far as this search shows, and any such trap is at most metastable. Its starts had the ion at or beside its site, so that form and level are for an ion that has had no time to diffuse away. Parting into a neutral vacancy and a distant ion is often lower, and is estimated apart, where both were calculated. That adds the vacancy's formation energy to that of the added ion that is its cell's lowest in r²SCAN, with no interaction or barrier. Charge 0 wasn't searched, since all three traps of one electron that we tested gave it to the band in a larger cell. A formation energy has the Fermi level at the same method's conduction edge, counts F from ½F₂ and O from ½O₂ at rest, and has Kumagai and Oba's correction for a charge's images. A level (q/q′) is the Fermi level at which those charges' lowest forms tie. Unless they say otherwise, levels are counted from the same method's conduction edge in the perfect cell, with its atoms at rest, so a positive one is in the band. The valence edge is that cell's highest filled level, and a level under it means that the holes would rather be in the band. Two charges' forms may lie at different places, and what is calculated from both then includes the energy of that move. A site that has no such form, as one that traps nothing, has no value. Two sites that lead to one form count once. The methods share their sites, so they can agree on a difference that is only the sites' scatter. At 30 sites of ten such defects in three compositions, r²SCAN's search was repeated with up to twice the starts and other random shakes. Of their 55 forms, 51 kept their energy within 0.05 eV. The other four differed by 0.3 to 0.5 eV (20 to 35% of r²SCAN's mean gap), two each way, so a search can miss a lower form. The two that fell were among the five traps beside F or Cl, so the level (+1/−1) may well be too high, there by 0.15 eV. In cells four times as large, relaxed again in r²SCAN at the lower cutoff and with no new search, 55 formation energies moved by 0.13 eV, and 39 levels by 0.12 (root mean squares; both about 9% of that gap). Those of charged added O, of two holes and of two trapped electrons moved by up to 0.5. At the same structures, 16 r²SCAN levels differed in VASP by 0.04 eV, and 47 formation energies by 0.08 (root mean squares; 3 and 6% of that gap). From each method's conduction edge, 27 two-electron levels of added O, and of N, F or Cl in an O's place, lay on average 0.60 eV higher in r²SCAN than in the RPA with G₀W₀'s edge, and 0.42 higher in HSE06 (20 and 14% of G₀W₀'s gap). DD-PBE0's and HISS's differed from the RPA's by 2 and 4% of it (root mean squares). No energy or level of this defect in an amorphous film was compared with a measurement, so those and their trends with composition are unchecked. In crystals, the enthalpies of making ZnF₂ and GaF₃ from their metals' oxides and F₂, with O₂ given off, were compared with measured ones, at 298 K and with r²SCAN's harmonic modes. HSE06's were 2.5% off (0.05 eV for each F; a root mean square), within our bar of 0.2 eV, r²SCAN's and DD-PBE0's 3%, and HISS's 6%. In crystalline In₂O₃ and ZnO, r²SCAN's search found no form that traps further electrons. That agrees with measured films of In₂O₃ and (Mg,Zn)O, in which F is a shallow donor, though most of their F gives no carrier. HSE06's gap of amorphous InGaZnO₄ is 21% under measured ones, and DD-PBE0's and HISS's are 8 to 9% over."], "members": [{"member": "In:Ga:Zn = 0:2:1, cooled at 10 K/ps", "note": "Over 13 of 16 sites, with a standard error of about 0.14. Hops were searched at 16 sites, which lets a form settle lower.", "r²SCAN": -4.81, "HSE06": -4.88, "DD-PBE0": -5.53, "HISS": -5.57, "HSE06, relaxed": -4.89}, {"member": "In:Ga:Zn = 1:2:1, cooled at 10 K/ps", "note": "Over 12 of 16 sites, with a standard error of about 0.13. Those that have it needn't be typical. Hops were searched at 15 sites, which lets a form settle lower.", "r²SCAN": -4.66, "HSE06": -4.7, "DD-PBE0": -5.21, "HISS": -5.41, "HSE06, relaxed": -4.73}, {"member": "In:Ga:Zn = 3:2:1, cooled at 10 K/ps", "note": "Over 14 of 16 sites, with a standard error of about 0.08. Hops were searched at 16 sites, which lets a form settle lower.", "r²SCAN": -4.43, "HSE06": -4.43, "DD-PBE0": -4.84, "HISS": -5.19, "HSE06, relaxed": -4.45}], "agreement": {"margin": 0.19, "all methods": {"on_each_member's_sign": {"agree": 3, "disagree": 0}, "on_each_pair's_order": {"agree": 2, "disagree": 0, "too_close_to_tell": 1}}, "HSE06 against r²SCAN": {"on_each_member's_sign": {"agree": 3, "disagree": 0}, "on_each_pair's_order": {"agree": 2, "disagree": 0, "too_close_to_tell": 1}, "mean_difference": -0.0367, "mean_absolute_difference_as_percent_of_the_mean_size": 0.8, "mean_absolute_difference_in_changes_between_members_as_percent_of_their_mean_size": 18.4}, "DD-PBE0 against r²SCAN": {"on_each_member's_sign": {"agree": 3, "disagree": 0}, "on_each_pair's_order": {"agree": 2, "disagree": 0, "too_close_to_tell": 1}, "mean_difference": -0.56, "mean_absolute_difference_as_percent_of_the_mean_size": 12.1, "mean_absolute_difference_in_changes_between_members_as_percent_of_their_mean_size": 81.6}, "HISS against r²SCAN": {"on_each_member's_sign": {"agree": 3, "disagree": 0}, "on_each_pair's_order": {"agree": 2, "disagree": 0, "too_close_to_tell": 1}, "mean_difference": -0.757, "mean_absolute_difference_as_percent_of_the_mean_size": 16.3, "mean_absolute_difference_in_changes_between_members_as_percent_of_their_mean_size": 2.6}, "HSE06, relaxed against r²SCAN": {"on_each_member's_sign": {"agree": 3, "disagree": 0}, "on_each_pair's_order": {"agree": 2, "disagree": 0, "too_close_to_tell": 1}, "mean_difference": -0.0567, "mean_absolute_difference_as_percent_of_the_mean_size": 1.2, "mean_absolute_difference_in_changes_between_members_as_percent_of_their_mean_size": 15.8}}}]}